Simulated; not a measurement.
{"formula": "Ti2NbSe4", "space_group": "C2/m", "property": "Bader charges", "method": {"name": "r²SCAN, with Bader's analysis of the density", "program": "our DFT code", "known_error": "In our tests on over 100 crystals, our DFT code's and VASP's mean charges of an element differed by 0.01 e in the median, and by about 0.3 e at most, in perchlorates, where our DFT code's match a calculation with all the electrons."}, "notes": ["A Bader charge is not an oxidation state: in a salt it's usually smaller, and in an alloy it also counts how the atoms share the space.", "Our own script averages the atoms' charges, and gives any maximum of the density on a bond between two like atoms of a non-metal or metalloid to those atoms.", "Electrons between the atoms, as in an electride, count as an atom's unless the density has a maximum there.", "The remaining notes are on the crystal's structure and ground state.", "Without a U, r²SCAN can turn an insulating sulfide or selenide with moments into a metal, as r²SCAN did GaV₄S₈ in our tests, though most such metals had no gap in HSE06 either.", "r²SCAN can give a metal moments that are too large, or that the real one lacks, and can choose the wrong order."], "caution": "The crystal's structure or ground state is in some doubt; see the notes after the results.", "structure": {"cell": {"a": 13.893, "b": 3.538, "c": 6.469, "beta": 116.66}, "sites": [["Ti", "4i", 0.2529, 0, 0.2925], ["Nb", "2a", 0, 0, 0], ["Se", "4i", 0.1161, 0, 0.4525], ["Se", "4i", 0.3621, 0, 0.0303]], "relaxed_in": "r²SCAN", "starting_structure": "a calculated one from the Alexandria database"}, "values": {"mean_charges_e": {"Ti": 1.53, "Nb": 1.33, "Se": -1.1}, "mean_basin_volumes_Å3": {"Ti": 10.4, "Nb": 15.4, "Se": 26.5}}, "ground_state": {"method": "r²SCAN", "program": "our DFT code", "energy_above_hull_meV_per_atom": 69, "magnetic_order": "antiferromagnetic"}, "notes_on_the_results": {"notes": ["The remaining notes are on the crystal's structure and ground state.", "In its magnetic order, a distortion strains the crystal by up to 0.2% and shifts atoms by up to 0.03 Å, which is averaged out in the structure that is given."]}, "run_times": {"this_property": ["Our DFT code, r²SCAN single point with Bader charges (14 atoms, 7×7×7 k-mesh, spin-polarised): 3.9 min on 16 vCPUs (Intel Xeon)."]}}